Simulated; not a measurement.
{"formula": "Ba2Ag5In5", "space_group": "Amm2", "property": "Bader charges", "method": {"name": "r²SCAN, with Bader's analysis of the density", "program": "our DFT code", "known_error": "In our tests on over 100 crystals, our DFT code's and VASP's mean charges of an element differed by 0.01 e in the median, and by about 0.3 e at most, in perchlorates, where our DFT code's match a calculation with all the electrons."}, "notes": ["Sites are numbered by element in the order of the structure's list, and are given only where an element's atoms differ by 0.05 e or more.", "A Bader charge is not an oxidation state: in a salt it's usually smaller, and in an alloy it also counts how the atoms share the space.", "Our own script averages the atoms' charges, and gives any maximum of the density on a bond between two like atoms of a non-metal or metalloid to those atoms.", "Electrons between the atoms, as in an electride, count as an atom's unless the density has a maximum there."], "structure": {"cell": {"a": 6.008, "b": 11.24, "c": 9.304}, "sites": [["Ba", "2a", 0, 0, 0], ["Ba", "2b", 0.5, 0, 0.3747], ["Ag", "2a", 0, 0, 0.6182], ["Ag", "4d", 0, 0.1847, 0.4108], ["Ag", "4e", 0.5, 0.1894, 0.9591], ["In", "2b", 0.5, 0, 0.7699], ["In", "8f", 0.2459, 0.2186, 0.682]], "relaxed_in": "r²SCAN", "starting_structure": "a calculated one, made by putting other elements into a structure from the Materials Project or the Crystallography Open Database and relaxing it with the learned potential PET-OMat"}, "values": {"mean_charges_e": {"Ba": 1.29, "Ag": -0.5, "In": -0.01}, "charges_of_unlike_sites_e": {"Ag1": -0.47, "Ag2": -0.49, "Ag3": -0.53, "In1": -0.21, "In2": 0.03}, "mean_basin_volumes_Å3": {"Ba": 30.6, "Ag": 25.8, "In": 24.8}}, "ground_state": {"method": "r²SCAN", "program": "our DFT code", "energy_above_hull_meV_per_atom": 64, "magnetic_order": "none"}, "run_times": {"this_property": ["Our DFT code, r²SCAN single point with Bader charges (12 atoms, 288 k-points): 25 s on 16 vCPUs (AMD EPYC)."]}}